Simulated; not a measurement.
{"formula": "Rb2MnBr6", "space_group": "Fm-3m", "property": "a calculation that gave no result", "of": {"calculation": "a fit to the energies of spin orders", "settings": {"transition": "Néel"}}, "method": {"name": "a fit to the energies of spin orders, for the crystal as relaxed in r²SCAN+U+rVV10 (U = 1.7 eV on Mn)", "program": "The DFT code for the ground state"}, "notes": ["The remaining notes are on the crystal's structure and ground state.", "In our tests on five chlorides and bromides, the gap in r²SCAN with a U was up to 1.5 eV too narrow.", "r²SCAN+U+rVV10 can choose the wrong magnetic order, or give one to a crystal that really has none."], "structure": {"cell": {"a": 10.295}, "sites": [["Rb", "8c", 0.25, 0.25, 0.25], ["Mn", "4a", 0, 0, 0], ["Br", "24e", 0.2408, 0, 0]], "relaxed_in": "r²SCAN+U+rVV10 (U = 1.7 eV on Mn)", "starting_structure": "a calculated one from the Alexandria database"}, "ground_state": {"method": "r²SCAN+U+rVV10", "program": "dft", "energy_above_hull_meV_per_atom": 25, "magnetic_order": "antiferromagnetic"}, "notes_on_the_results": {"notes": ["The script that sets up and analyses its runs stopped with an error, which tells nothing about the crystal or the program."]}, "run_times": {"this_calculation": ["r²SCAN+U+rVV10 single point, 4 runs (18 atoms, spin-polarised): from 32 s to 40 s (both of those: 32 k-points) on 4 vCPUs (Intel Xeon), summing to 2.3 min.", "r²SCAN+U+rVV10 single point, 4 runs (36 atoms, 16 k-points, spin-polarised): 9 to 51 s each on 16 vCPUs, summing to 2.2 min.", "UppASD, classical Heisenberg Monte Carlo temperature scan with the model's ground state, unfinished (2 spins and 12 couplings per cell, supercells of some thousands of spins): 37 s on 16 vCPUs (AMD EPYC).", "Together these used 55 vCPU-minutes."]}}